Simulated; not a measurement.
{"formula": "SrNiTi(PO4)3", "space_group": "R3", "property": "Bader charges", "method": {"name": "r²SCAN+U (U = 2.4 eV on Ni and 1.4 eV on Ti), with Bader's analysis of the density", "program": "our DFT code", "known_error": "In our tests on over 100 crystals, our DFT code's and VASP's mean charges of an element differed by 0.01 e in the median, and by about 0.3 e at most, in perchlorates, where our DFT code's match a calculation with all the electrons."}, "notes": ["Sites are numbered by element in the order of the structure's list, and are given only where an element's atoms differ by 0.05 e or more.", "A Bader charge is not an oxidation state: in a salt it's usually smaller, and in an alloy it also counts how the atoms share the space.", "Our own script averages the atoms' charges, and gives any maximum of the density on a bond between two like atoms of a non-metal or metalloid to those atoms.", "The remaining notes are on the crystal's structure and ground state.", "In our tests on oxides of divalent Mn or Ni, the gap in r²SCAN with a U was mostly too narrow, by up to 1.8 eV.", "r²SCAN+U can choose the wrong magnetic order, or give one to a crystal that really has none."], "structure": {"cell": {"a": 8.283, "c": 22.64}, "sites": [["Sr", "3a", 0, 0, 0], ["Sr", "3a", 0, 0, 0.4995], ["Ni", "3a", 0, 0, 0.1444], ["Ni", "3a", 0, 0, 0.6487], ["Ti", "3a", 0, 0, 0.346], ["Ti", "3a", 0, 0, 0.8505], ["P", "9b", 0.0065, 0.2933, 0.2475], ["P", "9b", 0.051, 0.6678, 0.4122], ["O", "9b", 0.0163, 0.8212, 0.0852], ["O", "9b", 0.0313, 0.2194, 0.1896], ["O", "9b", 0.0752, 0.8563, 0.694], ["O", "9b", 0.0773, 0.8641, 0.4014], ["O", "9b", 0.1541, 0.6871, 0.4708], ["O", "9b", 0.1626, 0.4731, 0.5753], ["O", "9b", 0.1805, 0.4503, 0.966], ["O", "9b", 0.202, 0.4619, 0.2598]], "relaxed_in": "r²SCAN+U (U = 2.4 eV on Ni and 1.4 eV on Ti)", "starting_structure": "a guess, made by putting other elements into a known structure and scaling its cell"}, "values": {"mean_charges_e": {"Sr": 1.73, "Ni": 1.57, "Ti": 2.5, "P": 3.89, "O": -1.46}, "charges_of_unlike_sites_e": {"Ni1": 1.52, "Ni2": 1.62, "O1": -1.48, "O2": -1.47, "O3": -1.38, "O4": -1.5, "O5": -1.45, "O6": -1.5, "O7": -1.46, "O8": -1.4}, "mean_basin_volumes_Å3": {"Sr": 18.4, "Ni": 7.8, "Ti": 6.8, "P": 2.8, "O": 15.2}}, "ground_state": {"method": "r²SCAN+U", "program": "our DFT code", "energy_above_hull_meV_per_atom": 66, "magnetic_order": "ferromagnetic"}, "notes_on_the_results": {"notes": ["The remaining notes are on the crystal's structure and ground state.", "The crystal's relaxation began in space group R3c with 36 atoms in the primitive cell, and didn't keep that symmetry."]}, "run_times": {"this_property": ["Our DFT code, r²SCAN+U single point with Bader charges (72 atoms, 128 k-points, spin-polarised): 26 min on 32 vCPUs (AMD EPYC)."]}}